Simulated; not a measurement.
{"formula": "Nb5VRu6", "space_group": "Immm", "property": "relaxed structure and formation energy", "method": {"name": "r²SCAN", "program": "dft", "known_error": "On alloys and other crystals with few anions or none in our tests, it missed measured formation enthalpies by 0.05 eV per atom and volumes by 1.5% on average. Its competing phases and elements may have used any of our builds. Put on one zero, their energies agreed within 0.13 meV per atom in nine of ten, but about one magnetic run in fifty ended in another state."}, "notes": ["A learned potential took the relaxation's first steps, and DFT finished it. No distortion of lower symmetry was looked for, except any that an order of spins or orbitals brings, so the crystal may be unstable against one.", "The hull is built from a list of measured and predicted phases of these elements, in the same method. Most of those were relaxed by a learned potential and then loosely by DFT, which in a few left the potential's cell as it was.", "In our tests the cohesive energies of 22 transition metals missed by 0.4 eV per atom on average, and a compound carries its elements' errors in proportion.", "The states at the Fermi level are averaged over about 0.1 eV.", "A label such as Nb1 counts that element's sites, in the structure's order.", "The formation energy is relative to bcc Nb, bcc V and hcp Ru.", "Our list of phases has no other structure of this formula, so none was compared."], "structure": {"cell": {"a": 4.291, "b": 6.862, "c": 12.504}, "sites": [["Nb", "2a", 0, 0, 0], ["Nb", "4i", 0, 0, 0.3177], ["Nb", "4j", 0.5, 0, 0.141], ["V", "2d", 0.5, 0, 0.5], ["Ru", "4h", 0, 0.2076, 0.5], ["Ru", "8l", 0, 0.2774, 0.165]], "relaxed_in": "r²SCAN", "before_relaxation": {"source": "a calculated one from the Alexandria database", "space_group": "Immm", "cell": {"a": 4.317, "b": 6.926, "c": 12.593}, "sites": [["Nb", "2a", 0, 0, 0], ["Nb", "4i", 0, 0, 0.317], ["Nb", "4j", 0.5, 0, 0.1415], ["V", "2d", 0.5, 0, 0.5], ["Ru", "4h", 0, 0.2077, 0.5], ["Ru", "8l", 0, 0.2769, 0.1648]]}}, "values": {"formation_energy_eV_per_atom": -0.312, "energy_above_hull_meV_per_atom": 2, "cohesive_energy_eV_per_atom": 6.53, "band_gap_eV": 0.0, "states_at_fermi_level_per_eV_per_atom": 0.62, "unenhanced_sommerfeld_coefficient_mJ_per_K2_per_mol_of_atoms": 1.45, "density_g_per_cm3": 10.12, "volume_Å3_per_atom": 15.34, "magnetic_order": "none", "dimensions_of_bonding": 3, "is_polar": false, "nearest_neighbours_Å": {"V–Ru": 2.57, "Nb–Ru": 2.64, "Nb–Nb": 2.78}, "neighbours": {"Nb1": "4 Nb at 2.78 Å, 8 Ru (4 at 2.81 and 4 at 2.94 Å) and 2 V at 3.43 Å", "Nb2": "8 Ru (4 at 2.64, 2 at 2.69 and 2 at 2.70 Å), 4 Nb (2 at 3.08 and 2 at 3.47 Å) and 2 V at 3.13 Å", "Nb3": "8 Ru (2 at 2.67, 2 at 2.87 and 4 at 2.88 Å) and 7 Nb (4 at 2.78 to 3.08 and 3 at 3.47 to 3.53 Å)", "V": "8 Ru (4 at 2.57 and 4 at 2.58 Å) and 6 Nb (4 at 3.13 and 2 at 3.43 Å)", "Ru1": "2 V at 2.58 Å, 6 Nb (2 at 2.67, 2 at 2.69 and 2 at 2.94 Å) and 5 Ru (1 at 2.85 and 4 at 2.98 Å)", "Ru2": "1 V at 2.57 Å, 7 Nb at 2.64 to 2.88 Å and 5 Ru (2 at 2.98, 2 at 3.04 and 1 at 3.05 Å)"}, "lowest_mixture_of_other_formulas": [{"formula": "NbRu", "space_group": "Immm", "share_of_atoms": 0.733, "formation_energy_eV_per_atom": -0.309, "structure_is_by_analogy": true}, {"formula": "Nb3Ru5", "space_group": "Pbam", "share_of_atoms": 0.133, "formation_energy_eV_per_atom": -0.292, "structure_is_from": "our own calculations"}, {"formula": "V5Ru3", "space_group": "Cmmm", "share_of_atoms": 0.133, "formation_energy_eV_per_atom": -0.367, "structure_is_from": "Alexandria"}], "energy_above_that_mixture_meV_per_atom": 2}, "notes_on_the_results": {"notes": ["The relaxed crystal is itself among the listed phases, one from Alexandria.", "No lower state came from starting with parallel or opposed spins."]}, "run_times": {"relaxation_and_ground_state": ["The learned potential PET-OMat, first guess at the structure, which DFT may not use (12 atoms): 9 s on 4 vCPUs (AMD EPYC).", "r²SCAN single point, 9 runs (12 atoms): from 14 s (192 k-points, light settings) to 36 s (192 k-points, spin-polarised, light settings) on 4 vCPUs (AMD EPYC), summing to 3.7 min.", "r²SCAN single point, 3 runs (spin-polarised, light settings): from 10 s (12 atoms, 192 k-points) to 26 s (24 atoms, 120 k-points) on 16 vCPUs (AMD EPYC), summing to 52 s.", "r²SCAN relaxation, 2 runs (12 atoms): 15 s (243 k-points, 7 steps) and 19 s (480 k-points, 4 steps) on 16 vCPUs (AMD EPYC).", "r²SCAN single point with band energies (12 atoms, 240 k-points, bands at 192 k-points): 18 s on 16 vCPUs (AMD EPYC).", "Together these used 43 vCPU-minutes."]}}